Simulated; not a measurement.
{"formula": "Sr2BN2F", "space_group": "Pnma", "property": "point defect", "of": {"defect": "Tb on Sr's site", "site": ["Sr", "4c", 0.0262, 0.25, 0.1616]}, "method": {"name": "r²SCAN supercell at one k-point, searched from several starting structures in PBEsol, corrected for its size, and set against HSE06's band edges, with the 4f electrons of Tb held in the core, as many as Tb³⁺ has", "program": "VASP 6.6.1, with our DFT code for the band edges and the permittivity, and pydefect 0.10.1 for the correction", "known_error": "This sort of defect wasn't checked systematically, but donors' levels deeper than 0.1 eV were 0.4 eV from measured ones on average, and anion vacancies' 0.6 eV; any level at which the 4f shell of Tb gains or loses an electron is missing, and so is any charge that needs one; formation energies were 0.5 eV off for Schottky and Frenkel pairs, nearly all in halides, and a like calculation of neutral oxygen vacancies was 0.8 eV off."}, "notes": ["Charges from +1 to −1 were calculated, in a supercell of 72 atoms whose images lie 9.9 Å apart. There, at one mean-value k-point, away from Γ, VASP relaxed twelve defect structures with PBEsol, and then, with r²SCAN, the best at each charge that the defect held. A relaxation stops, often at its first step in the second functional, once it is predicted to gain under 4 meV more in the first or 8 meV in the second, and that gain is counted. One that runs out of steps may have up to 50 meV left. The size correction (after Kumagai and Oba) uses a static permittivity of 9.4 to 10.4 by axis. Of two sites it is on the one that is lowest at a charge of +1, by 0.43 eV in PBEsol. Its other charges were started only there, and on another site its levels may differ.", "The competing phases have Tb only as trivalent, so a real phase with another valence could raise the defect's least cost.", "The 4f electrons of Tb are held in the core, so any band edge, level or trapping that they would bring is left out.", "This Tb has its usual valence at a charge of +1, so at −1 the last electrons may be trapped on the host's atoms beside it. Only the nearest neighbours are listed, so longer bonds may be left out. HSE06 often makes so wide a gap too narrow, by a few tenths of an eV or, in the widest, by over 2 eV, so levels may lie further from one edge or both than is given, and one just inside the true gap may be missed. The edges' error also passes into the formation energies of charged states, and of those with a shallow or localised carrier.", "The remaining notes are on the crystal's structure and ground state.", "The gap in r²SCAN is typically 20 to 30% too narrow, by our tests."], "caution": "Some of these results are doubtful; see the notes after them.", "structure": {"cell": {"a": 9.865, "b": 3.908, "c": 10.197}, "sites": [["Sr", "4c", 0.0262, 0.25, 0.1616], ["Sr", "4c", 0.1767, 0.25, 0.5201], ["B", "4c", 0.2289, 0.25, 0.8276], ["N", "4c", 0.1472, 0.25, 0.9337], ["N", "4c", 0.3173, 0.25, 0.7293], ["F", "4c", 0.4538, 0.25, 0.1005]], "relaxed_in": "r²SCAN", "starting_structure": "a measured one from the Crystallography Open Database"}, "values": {"host_band_gap_eV": 3.74, "stable_charges": null, "transition_levels": [{"charges": "+1/0", "above_valence_band_eV": null, "below_conduction_band_eV": null}], "formation_energy_with_fermi_level_at_valence_band_top_eV": {"+1": -2.03, "0": null}, "formation_energy_with_fermi_level_in_mid_gap_eV": -0.16, "growth_for_these_energies": {"favours_the_defect": "most", "chemical_potentials_from_elements_at_0_K_eV": {"Tb": -1.62, "Sr": -0.58}, "in_equilibrium_with": ["solid SrF₂ from the Materials Project", "solid SrB₆ from the Materials Project", "solid TbN from the Materials Project", "solid TbBN₂ (structure by analogy)"]}}, "ground_state": {"method": "r²SCAN", "program": "our DFT code", "energy_above_hull_meV_per_atom": 0, "magnetic_order": "none"}, "notes_on_the_results": {"notes": ["Aligned by the mean electrostatic potential, HSE06's valence-band top lies 0.49 eV below r²SCAN's, and its conduction-band bottom 0.20 eV above r²SCAN's, whose gap is 3.05 eV with the supercell's settings. Unless it is said below, a deep level stays put while those edges move, so its depth changes by that edge's shift.", "The level (+1/0) isn't settled: at a charge of 0, the search for a trapped electron found only one that has at most a quarter of its orbital on any one atom, and whose depth this method can't give. Such a carrier can still be a small polaron that one atom shares with its neighbours. By r²SCAN or r²SCAN+rVV10, with the self-interaction taken out, most that we examined had over two thirds of their orbital on seven atoms. Whatever that state's energy, the charges +1 and −1 cross 3.60 eV above the valence-band top and 0.14 eV below the conduction-band bottom, so the donor level is at least that deep.", "At a charge of +1, it has 5 N at 2.35 to 2.52 Å and 1 F at 2.44 Å, where Sr had 1 F at 2.53 Å and 5 N at 2.58 to 2.77 Å. At a charge of −1, it has 5 N at 2.36 to 2.59 Å, 1 F at 2.50 Å and 1 B at 2.66 Å, where Sr had 1 F at 2.53 Å and 5 N at 2.58 to 2.77 Å.", "These further numbers aren't settled. At a charge of 0 the search for a trapped electron found one that is bound by 0.86 eV, but only 22% of it lies on its leading atom. The distortion that traps the electron costs 1.60 eV, so that its light would peak at 1.28 eV.", "Whether a charge more negative than 0 is stable isn't known, since that turns on an energy that this method can't give.", "These numbers aren't settled, and are only for information. The charges that came out stable are +1 and −1. With the Fermi level at the valence-band top, the formation energy came out at 1.64 eV or less at a charge of 0 and 5.17 eV at −1. A bound isn't a run's energy, but that of the next charge with a weakly bound carrier added. Counted from the valence-band top, the runs put the level (+1/−1) at 3.60 eV.", "F₂ and N₂ are taken as no richer than at 1000 K and 1 bar, and all else is at 0 K. With the Fermi level less than 2.03 eV above the valence-band top its energy is below zero, so it would form until it had pushed the Fermi level back."]}, "run_times": {"this_property": ["Our DFT code, r²SCAN single point (24 atoms, 24 k-points): 14 s on 4 vCPUs (AMD EPYC).", "Our DFT code, HSE06 single point (24 atoms, 12 k-points): 58 s on 16 vCPUs (AMD EPYC).", "Our DFT code, r²SCAN single point with band energies (24 atoms, 48 k-points, bands at 4 k-points): 24 s on 4 vCPUs (AMD EPYC).", "Our DFT code, r²SCAN DFPT Γ-point phonons, permittivity and Born charges with their ground state (24 atoms, 24 k-points, further k-points of its own for the field's response): 51 s on 16 vCPUs (AMD EPYC).", "pydefect, finite-size charge corrections, 18 runs: 2 to 5 s each on 4 vCPUs (AMD EPYC), summing to 54 s.", "Its runs, timed or not, include those on the perfect crystal, and any on an element, but not those behind its hull of competing phases."]}}